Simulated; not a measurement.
{"material": "amorphous Ge₄₃Se₄₀S₁₇", "nominal_atomic_percent": {"Ge": 43.0, "S": 17.0, "Se": 40.0}, "how_its_cells_were_made": "A learned potential (a NEP) cooled 6 melts of about 100 atoms (starting temperature 1200 K) at 0.7 K/ps, under 0.3 GPa, and another, PET-MAD, annealed them. VASP, in r²SCAN+rVV10 without spin, then relaxed each glass's atoms and volume at 0 K. The melts were cooled under a load, which was chosen to bring six trial glasses near their measured densities. So fast a quench leaves more disorder than a real glass has, and the composition may really crystallise or unmix.", "cell": "Number 4 of 6. One cell's values scatter about the glass's.", "atoms_in_the_cell": {"Ge": 43, "S": 17, "Se": 40}, "structure": {"method": "A learned potential's quench, last relaxed in r²SCAN+rVV10 by our DFT code.", "cubic_cell_side_angstrom": 13.798, "positions_angstrom": {"Ge": [[12.11, 0.06, 3.97], [9.56, 2.86, 3.84], [10.45, 4.96, 9.48], [1.2, 0.95, 3.38], [7.8, 1.11, 10.91], [10.58, 6.53, 3.79], [10.94, 10.6, 13.47], [8.31, 11.26, 12.1], [3.4, 6.27, 4.11], [1.72, 3.29, 13.1], [11.94, 10.05, 3.15], [3.83, 8.82, 4.53], [8.12, 8.18, 9.3], [4.0, 7.68, 11.28], [8.92, 13.34, 4.75], [4.44, 11.44, 11.62], [3.75, 10.39, 7.89], [6.01, 4.66, 10.2], [10.46, 8.14, 12.33], [7.18, 2.78, 9.12], [0.33, 9.73, 8.67], [1.06, 8.19, 6.15], [6.51, 3.21, 13.34], [6.1, 1.82, 5.32], [3.56, 3.9, 7.12], [3.29, 6.05, 1.29], [2.98, 5.22, 12.01], [8.3, 8.56, 1.42], [1.55, 8.34, 11.88], [0.23, 8.16, 0.17], [12.88, 3.6, 3.79], [3.98, 1.79, 1.66], [1.42, 13.25, 9.77], [8.61, 5.66, 6.43], [3.98, 12.59, 3.32], [9.69, 12.42, 8.46], [9.91, 10.29, 5.19], [3.55, 9.5, 0.72], [9.86, 2.14, 12.31], [6.46, 11.66, 6.52], [13.15, 2.51, 10.08], [11.89, 12.98, 11.05], [13.04, 5.78, 13.5]], "S": [[5.34, 0.06, 2.06], [5.22, 3.6, 1.38], [1.92, 9.92, 5.04], [11.07, 11.22, 9.98], [12.33, 7.72, 3.18], [5.44, 2.39, 7.57], [8.51, 2.8, 0.33], [10.8, 12.53, 5.66], [10.91, 5.67, 5.78], [9.93, 7.23, 0.55], [0.27, 12.98, 11.63], [2.56, 1.3, 0.03], [12.9, 8.81, 7.0], [6.38, 5.22, 12.33], [1.99, 8.17, 1.75], [2.94, 2.35, 3.57], [10.17, 7.07, 8.89]], "Se": [[4.31, 12.88, 5.6], [7.52, 12.61, 10.03], [5.07, 9.7, 10.08], [1.31, 1.71, 9.0], [2.27, 8.26, 8.3], [3.77, 13.25, 10.18], [5.08, 8.09, 13.5], [0.72, 6.01, 11.35], [10.79, 4.42, 2.39], [13.23, 2.71, 12.46], [11.36, 0.99, 9.58], [4.89, 5.51, 5.85], [9.83, 10.69, 1.86], [9.87, 4.61, 11.67], [1.78, 12.61, 2.48], [8.99, 10.21, 7.46], [1.06, 4.75, 1.25], [12.66, 4.36, 8.7], [0.72, 11.94, 7.89], [6.13, 11.77, 13.19], [0.32, 0.6, 5.48], [7.64, 11.38, 4.27], [11.06, 13.08, 13.25], [2.53, 11.07, 13.06], [9.16, 3.57, 7.92], [7.88, 0.56, 6.57], [1.17, 6.09, 5.15], [5.66, 1.5, 11.99], [5.42, 9.18, 6.33], [9.01, 0.8, 2.72], [3.69, 4.08, 9.9], [13.5, 9.46, 10.88], [13.24, 10.35, 0.78], [13.26, 1.81, 2.02], [6.28, 6.55, 8.89], [11.32, 2.15, 5.28], [7.64, 3.95, 4.61], [8.49, 7.58, 3.78], [4.8, 10.29, 2.7], [8.09, 8.72, 11.78]]}}, "density": {"method": "The volume that VASP's r²SCAN+rVV10 gave after the learned potential's quench.", "known_error": "It was about 4% under the measured density in 32 chalcogenide glasses and films.", "g_per_cm3": 4.32}, "thermal_conductivity": {"method": "Calculated by the harmonic theory of Allen and Feldman, in r²SCAN+rVV10 without spin, by our plane-wave PAW DFT code. That relaxed the cell's atoms again at its volume, to 0.003 eV/Å, and found its force constants by perturbation theory, at 300 eV and Γ. They were interpolated to 4×4×4 wavevectors, with the long-ranged forces of the Born charges. A mode's diffusivity sums its couplings to the others by the heat flux, and we gave that sum's delta function a Gaussian's standard deviation of 0.46 meV, which is four spacings of the lower half of the modes. The modes have Bose–Einstein statistics, and the structure is frozen at every temperature. Anharmonicity, the long free paths of sound waves, any electrons' heat and a film's interfaces are left out.", "known_error": "It usually reads low, and it failed its check on changes. For about 35 chalcogenide glasses and films at room temperature, it gave a median of about 0.75 of the measured value, and 0.6 to 1.15 for eight in ten. Most bulk selenides read about 0.7, as did Ge₂Sb₂Te₅, the best-measured film, while one laboratory's films and two Te-rich glasses mostly read high. It followed the changes among bulk Ge–Ga–Se glasses, but among like tellurides it did worse than assuming none. Other temperatures are unchecked, and many such glasses soften or crystallise below 600 K.", "at_300_k_w_per_m_k": 0.197, "along_x_y_and_z_at_300_k_w_per_m_k": [0.185, 0.215, 0.189], "by_temperature_w_per_m_k": {"100 K": 0.171, "150 K": 0.186, "200 K": 0.192, "250 K": 0.195, "300 K": 0.197, "400 K": 0.198, "500 K": 0.199, "600 K": 0.2}}, "dielectric_response": {"method": "Perturbation theory in r²SCAN+rVV10 by our DFT code, on one shifted k-point, with the ions' part from the harmonic modes at Γ. One soft mode can dominate that part in a cell.", "known_error": "These weren't checked against measurements, and defect levels in a quenched cell's gap can inflate them. In 99 chalcogenide cells the electronic constant was a median 6% above that of a method in VASP, and the static one 9%. In this cell, the program warned that the k-points may be too few for this response.", "electronic_dielectric_constant": 9.3, "static_dielectric_constant": 17.3, "mean_born_charges_e": {"Ge": 2.31, "S": -1.88, "Se": -1.69}}, "run_times": ["r²SCAN+rVV10 relaxation, perturbation theory with a field and Allen–Feldman sums in our DFT code (100 atoms): 823 s on 16 vCPUs (AMD EPYC)."]}